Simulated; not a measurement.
{"formula": "RbMgInAs2", "space_group": "C2/m", "property": "refractive index and optical absorption", "method": {"name": "r²SCAN+rVV10 by independent particles, moved to HSE06's gap, without excitons, local fields, phonons or spin–orbit coupling", "program": "dft", "known_error": "In our tests on 54 crystals with direct gaps over 1.2 eV, it missed the refractive index measured below the gap by 3% on average, while Abbe numbers were about a quarter too high, and absorption near the edge was often only half the measured."}, "notes": ["The onsets share the error of HSE06's gap. In our tests on 150 semiconductors to which it gave 1 to 4 eV, HSE06 missed the measured gap by 0.3 eV on average, and was up to about 1 eV too narrow in ionic ones."], "caution": "Some of these results are doubtful; see the notes after them.", "structure": {"cell": {"a": 13.965, "b": 4.396, "c": 10.025, "beta": 98.25}, "sites": [["Rb", "4i", 0.1508, 0, 0.1585], ["Mg", "4i", 0.1815, 0, 0.5687], ["In", "4i", 0.4478, 0, 0.3155], ["As", "4i", 0.1249, 0, 0.8111], ["As", "4i", 0.3709, 0, 0.5645]], "relaxed_in": "r²SCAN+rVV10", "starting_structure": "a calculated one from the Alexandria database"}, "values": {"refractive_index_at_long_wavelengths": 2.76, "electronic_permittivity": 7.64, "refractive_index_at_589_nm": 3.11, "refractive_index_at_589_nm_by_polarisation": {"at 21° from c": 2.9, "along b": 3.18, "at 30° from a": 3.26}, "birefringence_at_long_wavelengths": 0.273, "birefringence_at_589_nm": 0.361, "abbe_number": null, "onset_of_direct_absorption_at_1_per_μm_eV": 1.36, "onset_above_band_gap_eV": 0.06, "onset_of_direct_absorption_at_10_per_μm_eV": 2.6, "direct_absorption_at_589_nm_per_μm": 7.8, "efficiency_of_an_ideal_solar_cell_0.5_μm_thick_by_direct_absorption_percent": 30.9}, "ground_state": {"method": "r²SCAN+rVV10", "program": "dft", "energy_above_hull_meV_per_atom": 12, "magnetic_order": "none"}, "notes_on_the_results": {"notes": ["Every transition is moved up by 0.32 eV, which makes the least direct gap 1.30 eV, as in HSE06. That is also its band gap.", "The transition across r²SCAN+rVV10's least direct gap, at Γ, is allowed: its Kane energy 2|p|²/m is 3.71 eV, as a mean over polarisations. That is summed over the 2 transitions within about 0.03 eV of the lowest.", "Some polarisation reaches 1 per μm at 1.34 eV, and at 1.69 eV all of them do, a spread of 0.36 eV. The first polarisation lies along b and the last perpendicular to the ab plane, 90° apart.", "Up to 8 eV, the mean ε₂, smoothed by 0.1 eV, has a peak of 11 at 4.8 eV.", "Light of 589 nm lies above the direct gap, so the index there is the real part of a complex one, which we haven't tested and which can change fast with the wavelength. The mean index rises by 0.1628 from 656 to 486 nm, for an Abbe number of 13.0, which doesn't count, since the crystal absorbs at or near those wavelengths.", "Sunlight (AM1.5G) offers 35.9 mA/cm² above the band gap of 1.30 eV, of which a film 500 nm thick on a mirror, with no reflection at its front, absorbs 33.6. With only the radiative loss of a perfect absorber with that gap, a film's efficiency would be 30.9%.", "Spin–orbit coupling, which is left out, narrows the band gap by 0.07 eV, and may move the onsets by as much.", "The remaining notes are on the crystal's structure and ground state.", "At its size, the gap in r²SCAN+rVV10 is typically 20 to 40% too narrow, by our tests, and can be under half the real one."]}, "run_times": {"this_property": ["HSE06 single point with band energies (10 atoms, 48 k-points, bands at 1 k-point): 26 s on 16 vCPUs (Intel Xeon).", "r²SCAN+rVV10 single point with independent-particle optics (10 atoms, 120 k-points, 60-point k-mesh for the optics, 116 bands, k·p interpolation between the k-points): 1.8 min on 4 vCPUs (Intel Xeon).", "r²SCAN+rVV10 single point with independent-particle optics (10 atoms, 120 k-points, 1 k-point for the optics, 17 empty bands): 95 s on 4 vCPUs (Intel Xeon).", "Together these used 20 vCPU-minutes."]}}